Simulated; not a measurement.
{"formula": "SmCoSi2", "space_group": "Cmcm", "property": "plasma frequency and Fermi velocity", "method": {"name": "r²SCAN", "program": "Our DFT code and BoltzTraP2 26.3.1", "known_error": "In our tests on 28 metals, its plasma frequencies missed the measured ones by 13% in the median and were mostly too high, most of all in the magnets Fe and FeSn, at 1.7 and 2.6 times the measured."}, "notes": ["BoltzTraP2 interpolated the bands from 264 irreducible k-points. The sums over the Fermi surface are at 300 K, without spin–orbit coupling. The plasma frequency is Drude's, unscreened. All electrons are taken to have one mean free path λ, which isn't calculated. Correlations that make electrons heavier are left out.", "The remaining notes are on the crystal's structure and ground state.", "A real form can lie above another if it is made at high pressure or temperature. DFT can also misrank two forms, as r²SCAN puts rutile above anatase, and hcp Co above bcc.", "Sm is calculated as trivalent, with its 4f electrons held in the core, so their moment and levels are left out. Its PAW file is pslibrary's, regenerated with an added f projector that was set by agreement with VASP.", "r²SCAN puts the magnetic metals Cr, Fe and Co too low in energy beside many of their compounds, so one that has been made can seem unstable, most of all where that element is among its competing phases."], "structure": {"cell": {"a": 4.096, "b": 16.216, "c": 4.013}, "sites": [["Sm", "4c", 0, 0.1077, 0.25], ["Co", "4c", 0, 0.319, 0.25], ["Si", "4c", 0, 0.4565, 0.25], ["Si", "4c", 0, 0.75, 0.25]], "relaxed_in": "r²SCAN", "starting_structure": "a calculated one from the Materials Project"}, "values": {"plasma_frequency_eV": 4.47, "rms_fermi_velocity_1e5_m_per_s": 5.3, "resistivity_times_mean_free_path_1e-16_ohm_m2": 13.4, "lowest_plasma_frequency_eV": 2.64, "highest_plasma_frequency_eV": 5.5, "resistivity_times_mean_free_path_along_best_axis_1e-16_ohm_m2": 9.07, "resistivity_times_mean_free_path_along_worst_axis_1e-16_ohm_m2": 35.2}, "ground_state": {"method": "r²SCAN", "program": "our DFT code", "energy_above_hull_meV_per_atom": 15, "magnetic_order_without_4f_moments": "none"}, "notes_on_the_results": {"notes": ["The plasma frequency is 5.50 eV along c, 4.76 along a and 2.64 along b, with a root mean square of 4.47. On their own k-mesh, these sums have 0.45 states per eV and atom at the Fermi level.", "The resistivity times λ is 9.07 × 10⁻¹⁶ Ω m² along c, 11.8 along a and 35.2 along b, with a harmonic mean of 13.4.", "The remaining notes are on the crystal's structure and ground state.", "The crystal lies 15 meV per atom above another structure of this formula, one from our own calculations in space group Pmmn."]}, "run_times": {"this_property": ["Our DFT code, r²SCAN single point with band energies (8 atoms, 320 k-points, bands at 102 k-points): 18 s on 4 vCPUs (AMD EPYC).", "Our DFT code, r²SCAN single point with band energies, 2 runs (8 atoms, 320 k-points): 7 s (bands at 264 k-points) and 11 s (bands at 320 k-points) on 16 vCPUs (AMD EPYC).", "BoltzTraP2, band interpolation and Boltzmann transport, 2 runs (8 atoms, 6 bands): 5 s (102 irreducible k-points) and 6 s (264 irreducible k-points) on 4 vCPUs (AMD EPYC).", "Together these used 6.7 vCPU-minutes."]}}